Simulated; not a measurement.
{"material": "amorphous SiO₂/largely crystalline HfO₂ with an oxide layer of 75% Sn and 25% C", "family": "dipole layers between amorphous silica and largely crystalline hafnia", "design": {"dopant": "C", "codopant": "Sn", "share": 75}, "added_cations_1e14_per_cm2": {"C": 1.81, "Sn": 5.44}, "method": "Learned potentials made this structure. NEP89 quenched the two films, and PET-MAD relaxed them, and then, with every mass set to 25 u, melted the middle of the stack at 5000 K, held it at 3200 K for 4.5 ps, cooled it to 1400 K in 9 ps and then to 100 K, and relaxed it. r²SCAN at 500 eV (PAW, Γ point, dipole correction) then relaxed it for up to 12 steps, towards 0.12 eV/Å. Atoms tagged 0 stayed where the potentials put them, and those tagged 2 moved as one body. The undoped stacks' and crystalline oxides' values were calculated beforehand in the DFT code, with the same PAW files. A threshold shift is the vacuum step of a blank, which is the same stack with a layer of HfO₂, less this stack's. In trials with C alone, no chain of bonds joined the silica to the hafnia in 12 of 16 cells. The shift of such a cell is that of two separate faces with the oxide between them, and not of a bonded gate stack. About half of the carbon was free CO₂.", "check_against_measurements": "This method missed its check: for six elements, differences between mean shifts were 0.32 V off, where 0.25 was allowed and predicting no change gives 0.44. That supports a large change's direction, and not its size. The other quantities are unchecked. No measured shift was compared for C. No measured shift was compared for Sn.", "limits": "There is no silicon channel, gate metal or fixed charge, and the layer was put at the interface by hand. The potentials have no explicit long-range electrostatics. PET-MAD's energies favour large dipoles more than r²SCAN's do, so it probably exaggerates differences between layers. The slab's free faces can set its gap. The melt's height is fixed by an assumed volume for each oxide, which the added thickness mostly repeats.", "note": "This is one small glass. Its step scatters from glass to glass by 0.6 to 1.2 V, depending on the layer, so only the mean of many is a prediction. A state's shares are as the DFT code divides it among the atoms, and another division would give other shares.", "zero_of_the_shifts": "The blank only adds HfO₂ to HfO₂, which should shift nothing, yet its vacuum step lies 0.26 ± 0.05 V from that of the stack with no layer, for an unknown cause. So the zero of these shifts is unsure by about that much, and those from the blank were mostly more negative than the measured ones. This layer's mean shift is negative from the blank and positive from the stack with no layer, so the calculation doesn't show which way it moves a threshold.", "threshold_shift_of_all_cells_V": {"mean": -0.036, "standard_error": 0.083, "cells": 109, "mean_from_the_stack_with_no_layer": 0.243}, "r2SCAN": {"vacuum_step_hafnia_less_silica_eV": -1.21, "slab_gap_eV": 3.114, "highest_filled_state_shares": {"O": 0.95, "Si": 0.0, "Hf": 0.04, "Sn": 0.0, "C": 0.0}, "lowest_empty_state_shares": {"O": 0.57, "Si": 0.01, "Hf": 0.05, "Sn": 0.36, "C": 0.01}, "threshold_shift_V": 0.039, "largest_force_left_eV_per_angstrom": 0.247, "dopants": {"C": {"effective_coordination_number": 2.44, "oxygen_bond_angstrom": 1.223, "share_of_its_oxygens_on_Si": 0.0, "share_of_its_oxygens_on_Hf": 0.6}, "Sn": {"effective_coordination_number": 4.53, "oxygen_bond_angstrom": 2.009, "share_of_its_oxygens_on_Si": 0.26, "share_of_its_oxygens_on_Hf": 0.57}}, "Si_O_Si_bridges": 45, "oxygens_on_one_Si": 6, "O_O_bonds": 0}, "structure_from_the_learned_potentials": {"cell_angstrom": [10.5, 10.5, 29.0], "elements": "O O O O O Si Si O O O O O O O Si O O Si O O O Si Si Si Si O O Si O O O Si O Si O O O O O O O Si O O O Si O Si O O Si Si O O Si O Si O O Si Si O O O Si O Si O O Si O Si Hf Hf Hf Hf Hf O O O O Hf O O Hf O Hf Hf Hf O O O O Hf O Hf O O O O O O O O O O O O O O O Hf Hf O Hf O Hf O O O Hf O Hf O O O O Hf O Hf O Hf Hf Hf O O O O O O O O O Hf Sn O Sn O O O O O O O O O Sn Sn O O O O O Sn Sn C C O", "tags": "111011110011111000011110100010110000011011011000010000010010110001100001212121212122212122111222111222212211211212212212111122111111212212212211111111111111111111111111", "positions_angstrom": [[3.302, 8.852, 12.809], [2.406, 8.491, 10.424], [2.159, 4.805, 9.836], [6.349, 4.383, 5.483], [6.975, 8.978, 9.0], [3.217, 7.735, 11.608], [1.968, 4.873, 11.476], [4.698, 7.361, 11.071], [3.03, 7.819, 5.835], [0.044, 4.913, 8.214], [10.331, 0.37, 9.654], [8.302, 4.238, 11.408], [3.107, 0.722, 11.612], [5.94, 5.097, 11.196], [3.898, 10.382, 12.758], [4.617, 9.996, 6.004], [5.6, 1.878, 5.489], [1.66, 4.864, 8.27], [2.139, 3.711, 7.238], [2.415, 6.37, 11.972], [7.333, 7.54, 11.156], [6.808, 3.726, 11.053], [2.5, 9.263, 9.027], [7.954, 4.515, 5.747], [6.064, 6.618, 10.64], [3.749, 8.804, 8.184], [10.024, 2.492, 7.169], [2.183, 3.877, 5.617], [6.621, 3.038, 9.57], [4.959, 3.397, 7.563], [9.523, 5.268, 17.782], [9.57, 3.766, 12.314], [3.728, 3.622, 5.187], [8.817, 10.15, 5.884], [9.662, 0.844, 5.152], [1.021, 2.878, 5.021], [1.15, 9.013, 8.182], [8.062, 10.168, 11.187], [6.292, 6.489, 9.027], [2.187, 6.271, 7.675], [0.416, 4.592, 11.882], [2.845, 1.462, 10.218], [5.723, 0.973, 7.962], [9.414, 8.503, 9.66], [1.445, 2.278, 10.309], [6.803, 7.678, 8.034], [1.872, 5.429, 5.208], [10.202, 9.527, 8.666], [5.679, 7.827, 6.865], [2.925, 3.803, 12.296], [5.149, 3.364, 5.935], [10.038, 2.383, 5.541], [9.385, 9.998, 7.385], [8.171, 4.303, 7.363], [5.798, 0.552, 6.38], [4.141, 2.315, 9.781], [9.48, 3.697, 8.111], [8.848, 3.365, 5.001], [9.818, 2.157, 11.853], [4.233, 8.568, 6.67], [7.942, 8.812, 10.321], [9.442, 2.9, 9.5], [7.244, 10.468, 6.0], [8.555, 5.945, 5.231], [9.135, 7.288, 5.95], [5.761, 10.431, 15.603], [5.382, 2.387, 8.738], [8.223, 7.359, 7.309], [0.26, 7.228, 6.128], [1.817, 6.752, 6.163], [8.934, 8.699, 5.149], [10.369, 1.84, 10.317], [0.959, 1.302, 23.563], [5.418, 4.525, 19.928], [3.553, 3.052, 22.478], [10.219, 8.369, 19.786], [8.802, 6.552, 22.454], [6.318, 6.525, 20.025], [2.437, 4.801, 22.182], [6.344, 2.495, 19.831], [7.682, 4.803, 22.17], [4.673, 1.322, 19.81], [4.924, 3.056, 23.951], [7.366, 10.046, 23.988], [6.218, 1.3, 23.574], [8.884, 9.956, 20.316], [3.554, 6.554, 22.475], [5.545, 4.545, 16.689], [8.8, 10.052, 22.454], [2.11, 3.05, 23.999], [5.456, 10.202, 12.407], [9.866, 1.359, 18.664], [4.395, 0.208, 17.952], [6.219, 4.802, 23.571], [10.168, 3.052, 23.93], [0.963, 4.799, 23.564], [3.932, 3.135, 20.41], [10.152, 2.903, 16.173], [1.05, 9.934, 19.886], [4.963, 1.308, 21.992], [4.964, 8.302, 21.991], [7.367, 6.552, 23.985], [2.109, 6.552, 23.991], [3.785, 9.962, 20.378], [7.683, 8.301, 22.167], [10.211, 1.305, 21.973], [8.966, 3.05, 20.354], [7.467, 0.957, 17.489], [10.211, 8.306, 21.975], [8.93, 6.574, 20.228], [9.196, 4.011, 13.868], [6.22, 8.299, 23.569], [8.779, 4.765, 15.715], [7.367, 3.053, 23.987], [0.962, 8.303, 23.562], [6.271, 10.27, 19.629], [3.552, 10.055, 22.474], [4.923, 10.055, 23.946], [2.444, 2.955, 15.538], [2.108, 10.052, 23.995], [2.535, 9.743, 18.496], [6.77, 4.66, 18.425], [8.02, 1.244, 19.47], [7.163, 5.917, 16.311], [10.17, 6.553, 23.929], [4.923, 6.554, 23.951], [1.338, 8.06, 18.09], [5.251, 8.244, 19.927], [6.456, 8.115, 18.098], [2.716, 6.413, 18.858], [1.118, 3.534, 19.713], [10.131, 4.753, 19.803], [8.8, 3.053, 22.455], [0.717, 1.598, 19.958], [2.435, 1.304, 22.18], [10.211, 4.8, 21.977], [4.887, 2.62, 17.27], [2.438, 8.306, 22.181], [4.961, 4.807, 21.992], [3.819, 8.09, 18.462], [10.167, 10.058, 23.928], [7.682, 1.301, 22.176], [7.854, 1.188, 14.158], [7.686, 6.499, 18.408], [6.582, 1.742, 15.575], [9.282, 7.931, 17.981], [6.189, 9.933, 17.456], [3.849, 5.65, 15.724], [6.326, 2.56, 12.071], [2.551, 1.419, 18.925], [2.048, 0.044, 16.741], [3.835, 6.578, 20.464], [2.132, 7.09, 15.423], [0.265, 1.27, 14.645], [7.329, 3.421, 16.202], [3.685, 0.9, 14.027], [7.078, 0.768, 12.443], [3.549, 2.89, 13.903], [9.804, 6.427, 15.244], [1.963, 5.596, 17.013], [4.272, 5.097, 18.332], [5.287, 3.287, 14.774], [0.96, 6.376, 19.852], [3.155, 1.659, 16.87], [0.245, 7.035, 16.777], [2.703, 6.127, 15.986], [10.476, 2.076, 15.381], [2.649, 0.353, 9.089]]}, "structure_after_r2SCAN": {"cell_angstrom": [10.5, 10.5, 29.0], "elements": "O O O O O Si Si O O O O O O O Si O O Si O O O Si Si Si Si O O Si O O O Si O Si O O O O O O O Si O O O Si O Si O O Si Si O O Si O Si O O Si Si O O O Si O Si O O Si O Si Hf Hf Hf Hf Hf O O O O Hf O O Hf O Hf Hf Hf O O O O Hf O Hf O O O O O O O O O O O O O O O Hf Hf O Hf O Hf O O O Hf O Hf O O O O Hf O Hf O Hf Hf Hf O O O O O O O O O Hf Sn O Sn O O O O O O O O O Sn Sn O O O O O Sn Sn C C O", "tags": "111011110011111000011110100010110000011011011000010000010010110001100001212121212122212122111222111222212211211212212212111122111111212212212211111111111111111111111111", "positions_angstrom": [[3.175, 8.769, 12.618], [2.322, 7.958, 10.267], [2.142, 4.758, 9.828], [6.349, 4.383, 5.483], [6.982, 8.958, 9.011], [3.194, 7.51, 11.554], [1.94, 4.746, 11.469], [4.725, 7.253, 11.109], [3.03, 7.819, 5.835], [0.044, 4.913, 8.214], [10.349, 0.337, 9.621], [8.322, 4.127, 11.408], [3.215, 1.006, 12.036], [5.981, 5.017, 11.171], [3.953, 10.167, 12.831], [4.617, 9.996, 6.004], [5.6, 1.878, 5.489], [1.66, 4.864, 8.27], [2.139, 3.711, 7.238], [2.448, 6.18, 12.072], [7.373, 7.446, 11.12], [6.831, 3.641, 11.036], [2.483, 9.044, 9.103], [7.954, 4.515, 5.747], [6.089, 6.536, 10.626], [3.749, 8.804, 8.184], [10.024, 2.492, 7.169], [2.183, 3.877, 5.617], [6.626, 3.005, 9.536], [4.959, 3.397, 7.563], [9.245, 4.342, 17.634], [9.588, 3.578, 12.268], [3.728, 3.622, 5.187], [8.817, 10.15, 5.884], [9.662, 0.844, 5.152], [1.021, 2.878, 5.021], [1.15, 9.013, 8.182], [8.12, 10.078, 11.148], [6.276, 6.473, 9.004], [2.187, 6.271, 7.675], [0.385, 4.481, 11.862], [2.902, 1.403, 10.437], [5.723, 0.973, 7.962], [9.446, 8.449, 9.626], [1.498, 2.176, 10.296], [6.803, 7.678, 8.034], [1.872, 5.429, 5.208], [10.202, 9.527, 8.666], [5.679, 7.827, 6.865], [2.867, 3.629, 12.202], [5.149, 3.364, 5.935], [10.038, 2.383, 5.541], [9.385, 9.998, 7.385], [8.171, 4.303, 7.363], [5.798, 0.552, 6.38], [4.139, 2.184, 9.776], [9.48, 3.697, 8.111], [8.848, 3.365, 5.001], [9.852, 1.999, 11.786], [4.233, 8.568, 6.67], [7.979, 8.726, 10.299], [9.499, 2.887, 9.494], [7.244, 10.468, 6.0], [8.555, 5.945, 5.231], [9.135, 7.288, 5.95], [5.961, 9.538, 15.356], [5.372, 2.37, 8.733], [8.223, 7.359, 7.309], [0.26, 7.228, 6.128], [1.817, 6.752, 6.163], [8.934, 8.699, 5.149], [10.41, 1.789, 10.267], [0.869, 0.424, 23.289], [5.183, 3.739, 19.615], [3.464, 2.175, 22.204], [10.141, 7.545, 19.536], [8.712, 5.674, 22.18], [6.194, 5.686, 19.824], [2.347, 3.923, 21.908], [6.204, 1.641, 19.488], [7.592, 3.925, 21.896], [4.569, 0.471, 19.531], [4.834, 2.179, 23.677], [7.276, 9.169, 23.714], [6.128, 0.423, 23.3], [8.788, 9.08, 20.057], [3.464, 5.676, 22.201], [5.389, 3.909, 16.312], [8.71, 9.174, 22.18], [2.021, 2.172, 23.725], [5.419, 10.059, 12.208], [9.795, 0.482, 18.46], [4.358, -0.624, 17.61], [6.129, 3.924, 23.297], [10.079, 2.174, 23.656], [0.873, 3.922, 23.291], [3.796, 2.261, 20.133], [9.905, 2.073, 15.994], [0.996, 9.1, 19.661], [4.874, 0.431, 21.718], [4.874, 7.425, 21.717], [7.278, 5.675, 23.712], [2.019, 5.675, 23.717], [3.701, 9.094, 20.09], [7.593, 7.424, 21.893], [10.121, 0.428, 21.699], [8.835, 2.21, 20.093], [7.399, 0.165, 17.306], [10.122, 7.428, 21.701], [8.83, 5.733, 19.986], [9.224, 3.529, 13.808], [6.13, 7.422, 23.296], [8.649, 4.1, 15.643], [7.277, 2.176, 23.714], [0.873, 7.426, 23.288], [6.176, 9.397, 19.372], [3.462, 9.178, 22.2], [4.833, 9.178, 23.672], [2.235, 2.24, 15.296], [2.018, 9.175, 23.721], [2.473, 8.937, 18.232], [6.533, 3.88, 18.15], [7.949, 0.424, 19.278], [7.002, 5.238, 16.11], [10.08, 5.676, 23.655], [4.833, 5.676, 23.677], [1.2, 7.331, 17.882], [5.135, 7.404, 19.659], [6.34, 7.256, 17.889], [2.559, 5.555, 18.542], [1.015, 2.696, 19.399], [10.023, 3.898, 19.535], [8.71, 2.175, 22.181], [0.703, 0.749, 19.686], [2.346, 0.427, 21.906], [10.121, 3.923, 21.703], [4.845, 1.755, 16.699], [2.348, 7.428, 21.907], [4.872, 3.929, 21.718], [3.687, 7.227, 18.209], [10.077, 9.18, 23.654], [7.592, 0.424, 21.902], [7.761, 0.744, 14.103], [7.563, 5.648, 18.242], [6.474, 0.975, 15.587], [9.169, 7.135, 17.738], [6.173, 9.067, 17.232], [3.662, 5.211, 15.406], [6.355, 2.428, 11.993], [2.491, 0.561, 18.598], [1.975, -0.864, 16.417], [3.714, 5.607, 20.151], [1.978, 6.684, 15.113], [0.067, 0.42, 14.504], [7.154, 2.772, 15.916], [3.9, 0.403, 14.283], [7.05, 0.637, 12.34], [3.388, 2.505, 13.717], [9.567, 5.835, 15.066], [1.726, 5.073, 16.581], [4.022, 4.198, 17.961], [5.104, 3.057, 14.428], [0.837, 5.538, 19.555], [3.115, 0.723, 16.325], [0.157, 6.651, 16.358], [2.515, 5.654, 15.647], [10.225, 1.247, 15.227], [2.732, -0.015, 9.746]]}, "run_times": ["melt and quench of 2 cells with the learned potential PET-MAD, 64 runs (168 atoms): 2,251 to 5,944 s each on 4 vCPUs (AMD EPYC, Intel Xeon).", "r²SCAN relaxation, 119 runs (168 atoms): 182 to 920 s each on 16 vCPUs (AMD EPYC, Intel Xeon).", "HSE06 single point, 4 runs (168 atoms): 528 to 928 s each on 16 vCPUs (AMD EPYC, Intel Xeon)."]}